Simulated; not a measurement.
{"step": "Al(N(CH3)2)2(EtCp)* → Al(N(CH3)2)2* + (EtCp)*", "abbreviations": {"EtCp": "ethylcyclopentadienyl, C7H9"}, "face": "RuAl(110)", "about": "Part of a network of reactions for the thermal atomic layer deposition of RuAl on itself. The slab was cut from the crystal at rev-vdW-DF2's lattice (a = 2.993 Å), and is 6.3 Å thick, with its lowest 50% of atoms held and Al and Ru outermost. In rev-vdW-DF2 its surface energy is 42% above that of the lowest face that was tried, (100), at chemical potentials midway between those of the film's equilibria with its two neighbouring solids. In rev-vdW-DF2's tests of this slab with Cl, CO and an adatom, a finer k-mesh than the energies' moved an energy of adsorption by up to 0.007 eV (0.4%), a wider cell (where the site was the same) by 0.01 eV (0.6%), and more held layers by 0.05 eV (2.7%), where the percentages are of those energies' mean size. The clean slab has no moment in rev-vdW-DF2, but r²SCAN+rVV10 has a magnetic state that is 1 meV an atom lower, which isn't used.", "method": "Plane-wave PAW DFT in our DFT code. rev-vdW-DF2 made the structures and vibrations, from starts that learned potentials proposed, and r²SCAN+rVV10, optB88-vdW and RPBE are single points on those structures. optB88-vdW is close kin to rev-vdW-DF2, so their agreement shows little, and RPBE has no dispersion, so it binds large fragments too weakly. A star marks what is adsorbed. Each fragment is alone in its cell on a clean face, where a film that grows is crowded and rough. Energies are electronic, with no zero-point energy unless they say so. The slab is Al56Ru56, with its lowest 56 atoms held, in a cell of 1.77 nm² by 25 Å, with a dipole correction. Its k-mesh is 2×2 shifted for structures and 3×3 shifted for energies, which are extrapolated from a Gaussian smearing of 0.2 eV. Each energy had a search for lower electronic states. rev-vdW-DF2's also tested for a magnet, and the other methods have spin only where it found one. Wavenumbers are with the slab held still, so by the reduced mass the stretch of a bond to one of its atoms is too low, by up to about half where that atom is much the lighter. Reactants and products are each at their lowest found, and apart, from runs that aren't among those timed here. Free molecules and solids were relaxed in rev-vdW-DF2 too, in cells and meshes of their own, and each method has one cutoff for them and the slab. Atoms count as bonded within 1.22 times the sum of their covalent radii plus 0.1 Å, and hollows of different stacking aren't told apart.", "search": "The learned potential PET-MAD began 32 scans, and refined the lowest, which it also tried at 24 other places. Another learned potential climbed from 32 copies of the lowest tops. DFT tried 3 of the lowest paths, and a lower one may exist. Moves between sites and conformers are taken to be faster than the step. One calculator jumped between all these structures, which is the likely cause of any warning on its trajectory's energy.", "known_errors": ["Against 15 barriers of small molecules on Ru, Rh, Ir and NiAl, derived from measurements (three are those of functionals that match molecular beams, one of them RPBE), the mean absolute error was 0.41 eV (46% of the mean size) in rev-vdW-DF2, 0.50 (55%) in r²SCAN+rVV10, 0.35 (39%) in optB88-vdW and 0.16 (18%) in RPBE. On average rev-vdW-DF2 put the 7 from the gas 0.56 eV (77%) too low, the 5 splittings on the surface 0.29 eV (31%) too low and the 3 recombinations 0.28 eV (22%) too high. In rev-vdW-DF2, 29 differences between them of over 0.2 eV (0.87 on average) were 58% off, and 86% had the right sign. So rev-vdW-DF2 missed our pass mark (0.2 eV and 25%, with differences under 50% off and 85% right in sign). RPBE met it. Trends between faces are barely tested. No measured case had a halogen, a precursor or a large ligand, or was on Mo or a silicide.", "In all 26 whole reactions that were checked against tabulated enthalpies (of metal halides, carbonyls and RuO₄), all four methods put the way from the gaseous precursor to the film too far uphill, by a mean 1.6 to 1.9 eV a molecule (47% to 57% of the mean size). Their spread doesn't show this error, and how it's shared among the steps is unknown.", "A random 162 steps were searched again on PET-MAD alone, about three times as hard and from another seed. In rev-vdW-DF2 its top was over 0.1 eV lower (about 14% of a typical barrier) in 24, and that much higher in 11. Only 10 of the lower ones were converged saddles that lead to the products, and those were at most 0.5 eV lower.", "As a test of the program alone, VASP made r²SCAN+rVV10 single points on the same structures for 1099 steps of smaller fragments without spin. Its barriers differed from our DFT code's by a mean 0.004 eV (0.6% of their mean size), and by at most 0.03."], "outcome": "The top is a saddle that was converged on DFT's forces, with a negative curvature along its mode. DFT relaxations from its two sides gave the structures before and after it. Those could stop at 0.05 eV/Å, so either may be a shelf and no true minimum.", "top_above_the_reactants_eV": {"rev-vdW-DF2": 0.77, "r²SCAN+rVV10": 0.69, "optB88-vdW": 0.8, "RPBE": 0.71, "range": "0.11 eV, 15% of their mean size (0.11 eV without RPBE)"}, "top_above_the_free_molecule_eV": {"rev-vdW-DF2": -3.42, "r²SCAN+rVV10": -3.89, "optB88-vdW": -3.22, "RPBE": -0.4, "range": "3.49 eV, 128% of their mean size (0.67 eV without RPBE)", "signs": "agree"}, "reaction_energy_eV": {"rev-vdW-DF2": 0.09, "r²SCAN+rVV10": 0.06, "optB88-vdW": 0.19, "RPBE": -0.18, "range": "0.37 eV, 285% of their mean size (0.13 eV without RPBE)", "signs": "differ, but only by RPBE's"}, "rates": {"about": "By transition-state theory, at kT/h over the highest in free energy of the top and the two sides, with no tunnelling, diffusion or count of equivalent paths. Where two fragments meet, a constant is per site, and is to be multiplied by both coverages. The adsorbate's atoms vibrate harmonically on a rigid slab, with imaginary modes and those under 50 cm⁻¹ raised to that, which understates the entropy of what is loosely bound.", "°C": [200, 300, 400], "forward": {"rev-vdW-DF2_zero_point_change_to_the_top_eV": -0.06, "rev-vdW-DF2_prefactor_over_the_top_at_300_°C_per_s": "4.1e+13", "log10_rate_constant_per_s": {"rev-vdW-DF2": [5.9, 7.3, 8.3], "r²SCAN+rVV10": [6.7, 8.0, 8.9], "optB88-vdW": [5.6, 7.1, 8.1], "RPBE": [6.6, 7.9, 8.8], "range": [1.1, 0.9, 0.8], "range_without_RPBE": [1.1, 0.9, 0.8]}}, "backward": {"rev-vdW-DF2_zero_point_change_to_the_top_eV": 0.06, "rev-vdW-DF2_prefactor_over_the_top_at_300_°C_per_s": "5.1e+12", "log10_rate_constant_per_s": {"rev-vdW-DF2": [4.8, 6.2, 7.2], "r²SCAN+rVV10": [5.3, 6.6, 7.5], "optB88-vdW": [5.5, 6.8, 7.7], "RPBE": [2.6, 4.4, 5.7], "range": [2.9, 2.4, 2.0], "range_without_RPBE": [0.7, 0.6, 0.5]}}, "from_the_gas": {"about": "Of an ideal gas that is trapped at every collision, and then either leaves or takes this step, on 15 sites a nm².", "collisions_per_site_and_s_at_10_Pa": [5600.0, 5100.0, 4700.0], "log10_chance_per_collision": {"rev-vdW-DF2": [0.0, 0.0, 0.0], "r²SCAN+rVV10": [0.0, 0.0, 0.0], "optB88-vdW": [0.0, 0.0, 0.0], "RPBE": [-4.6, -5.3, -5.8], "range": [4.6, 5.3, 5.8], "range_without_RPBE": [0.0, 0.0, 0.0]}}}, "in_rev-vdW-DF2": {"apart": {"Al(N(CH3)2)2(EtCp)*": "Al to 1 Al and 2 Ru; C to 1 Ru (×4); N to 1 Ru (×2)", "Al(N(CH3)2)2*": "Al to 1 Al and 2 Ru; N to 1 Ru", "(EtCp)*": "C to 1 Ru (×3); C to 1 Al and 1 Ru (×2)"}, "along_the_path": {"before": {"eV_against_the_top_on_the_structures_mesh": -0.77, "parting_Al1–C14_Å": 2.05, "bonded": "Al to 1 Al and 2 Ru; C to 1 Ru (×4); N to 1 Ru (×2)"}, "top": {"eV_against_the_top_on_the_structures_mesh": 0.0, "parting_Al1–C14_Å": 2.74, "bonded": "Al to 2 Al and 2 Ru; H to 1 Ru; C to 1 Al and 1 Ru (×2); C to 1 Ru (×2); N to 1 Ru (×2)"}, "after": {"eV_against_the_top_on_the_structures_mesh": -0.26, "parting_Al1–C14_Å": 3.33, "bonded": "Al to 2 Al and 2 Ru; H to 1 Ru; C to 1 Al and 1 Ru (×2); C to 1 Ru (×3); N to 1 Ru"}}, "at_the_top": {"bonds_to_the_slab_Å": {"Al1–Ru(s)": [2.44, 2.45], "Al1–Al(s)": [2.63, 3.17], "H3–Ru(s)": [2.0], "C9–Ru(s)": [2.28], "C9–Al(s)": [2.54], "C10–Ru(s)": [2.3], "C10–Al(s)": [2.44], "C12–Ru(s)": [2.18], "C16–Ru(s)": [2.18], "N22–Ru(s)": [2.39], "N31–Ru(s)": [2.4]}, "own_bonds_Å": {"C2–C6": 1.52, "C6–C9": 1.52, "C9–C10": 1.51, "C10–C12": 1.44, "C12–C14": 1.45, "C9–C16": 1.46, "C14–C16": 1.47, "Al1–N22": 1.87, "C18–N22": 1.47, "N22–C23": 1.47, "Al1–N31": 1.87, "C27–N31": 1.47, "N31–C32": 1.47}, "bader_charge_e": -0.36, "bader_charges_e": {"Al1": 1.87, "C2": -0.01, "C6": 0.06, "C9": -0.2, "C10": -0.27, "C12": -0.11, "C14": -0.26, "C16": -0.12, "C18": 0.32, "N22": -1.3, "C23": 0.31, "C27": 0.31, "N31": -1.31, "C32": 0.33}, "work_function_eV": {"clean": 4.91, "with_it": 3.78}, "d_band_centre_of_the_bonded_atoms_when_clean_eV": -0.83, "largest_move_of_a_slab_atom_Å": 0.21, "wavenumbers_cm-1": "195i 73 81 91 101 114 127 132 140 145 152 174 194 204 220 226 240 258 259 276 280 296 312 353 356 385 392 399 406 419 504 535 547 623 636 659 739 741 756 776 852 880 929 932 935 947 978 990 1017 1022 1028 1044 1072 1075 1111 1114 1118 1123 1123 1165 1213 1218 1223 1236 1259 1282 1301 1322 1337 1382 1383 1386 1404 1407 1409 1410 1418 1426 1429 1429 1431 1435 1445 1453 2511 2858 2864 2865 2867 2871 2882 2909 2914 2917 2924 2940 2956 2986 3013 3019 3030 3036 3043 3075 3094", "structure_Å": "Al1 0.00 0.00 1.92; C2 -3.06 6.74 2.80; H3 -2.80 7.37 1.88; H4 -4.10 6.39 2.73; H5 -2.99 7.47 3.62; C6 -2.05 5.62 2.99; H7 -1.03 6.03 2.93; H8 -2.18 5.23 4.02; C9 -2.14 4.41 2.07; C10 -3.44 3.63 2.01; H11 -4.37 4.09 2.35; C12 -3.17 2.24 2.30; H13 -3.88 1.58 2.79; C14 -1.73 2.08 2.38; H15 -1.34 1.37 3.13; C16 -1.10 3.40 2.20; H17 -0.19 3.65 2.76; C18 -2.44 -1.23 3.09; H19 -2.95 -0.35 2.69; H20 -3.06 -2.12 2.86; H21 -2.38 -1.13 4.20; N22 -1.10 -1.39 2.51; C23 -0.47 -2.56 3.13; H24 0.53 -2.74 2.71; H25 -1.07 -3.47 2.94; H26 -0.38 -2.43 4.22; C27 2.55 -0.55 3.13; H28 2.37 -1.53 2.67; H29 2.38 -0.62 4.22; H30 3.62 -0.31 2.96; N31 1.69 0.49 2.54; C32 2.04 1.77 3.16; H33 1.42 2.58 2.77; H34 1.92 1.72 4.26; H35 3.10 2.03 2.94; Al(s) 1.45 -2.01 -0.06; Al(s) -0.94 1.46 -0.06; Ru(s) 1.58 0.59 0.14; Ru(s) -1.06 -1.27 0.12; Ru(s) -3.42 7.49 -0.01; Al(s) -3.41 4.90 -0.07; Ru(s) -0.97 4.09 0.14; Ru(s) -3.41 2.30 0.14"}}, "notes": ["Whatever has over nine atoms other than H is in a wider cell than the rest. Each energy is taken against its own cell's clean slab.", "No barrier was sought between the gas and its adsorbed state."], "doubts": ["Some of these results are doubtful; see the notes after them."], "notes_on_the_results": {"doubts": ["Al(N(CH3)2)2(EtCp)* has a ring that lies on the slab, and holds its Al by only one carbon, so it's well on the way to splitting."]}, "run_times": ["a search for a fragment's poses with the learned potential PET-MAD (147 atoms): 1,371 s on 16 vCPUs (AMD EPYC).", "a search for a step's saddles with the learned potential PET-MAD (147 atoms): 1,402 s on 16 vCPUs (AMD EPYC).", "rev-vdW-DF2 search for a saddle and its ends in our DFT code, with the learned potential PET-MAD choosing the steps (147 atoms): 1,249 s on 16 vCPUs (AMD EPYC).", "rev-vdW-DF2 relaxation of a slab in our DFT code (112 atoms): 59 s on 16 vCPUs (Intel Xeon).", "rev-vdW-DF2 single point on a slab in our DFT code, with a search for lower electronic states, 3 runs (112 to 147 atoms): 43 to 1,091 s each on 16 vCPUs (AMD EPYC, Intel Xeon).", "r²SCAN+rVV10 single point on a slab in our DFT code, with a search for lower electronic states, 2 runs (112 to 147 atoms): 177 to 212 s each on 16 vCPUs (AMD EPYC).", "optB88-vdW single point on a slab in our DFT code, with a search for lower electronic states, 2 runs (112 to 147 atoms): 121 to 302 s each on 16 vCPUs (Intel Xeon).", "RPBE single point on a slab in our DFT code, with a search for lower electronic states, 2 runs (112 to 147 atoms): 69 to 148 s each on 16 vCPUs (AMD EPYC, Intel Xeon).", "searches for saddles and their ends with a learned potential, and not DFT (147 atoms): 34 s on one shared H100.", "rev-vdW-DF2 force constants of an adsorbate by finite differences in our DFT code, 6 runs (147 atoms): 1,011 to 3,393 s each on 16 vCPUs (AMD EPYC, Intel Xeon)."]}